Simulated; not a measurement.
{"formula": "SrLa2Te4", "space_group": "I-42d", "property": "piezoelectric response", "method": {"name": "r²SCAN+rVV10, from the Berry phases and stresses of strained cells, the Born charges and the vibrations at Γ, at 0 K, with the response to a field in r²SCAN", "program": "dft", "known_error": "In our tests of r²SCAN on three crystals like wurtzite, d₃₃ was 2 to 20% from the measured one, and a soft crystal's coefficients, or those whose electrons' and atoms' parts largely cancel, can be much further off."}, "notes": ["The coefficients are the independent ones of one domain, in Voigt's notation, with x along a and y in the plane of a and b. e is for a held strain, and d for a free crystal. Both change sign in the inverted crystal.", "The values leave out spin–orbit coupling.", "The remaining notes are on the crystal's structure and ground state.", "The gap in r²SCAN+rVV10 is typically 20 to 30% too narrow, by our tests.", "With spin–orbit coupling a gap in r²SCAN+rVV10 is usually too narrow, so it needn't be nearer the real one than the gap without."], "structure": {"cell": {"a": 9.743, "c": 9.747}, "sites": [["Sr", "4a", 0, 0, 0], ["La", "8d", 0.3722, 0.25, 0.125], ["Te", "16e", 0.0759, 0.1741, 0.3049]], "relaxed_in": "r²SCAN+rVV10", "starting_structure": "a calculated one, made by putting other elements into a structure from the Materials Project or the Crystallography Open Database and relaxing it with the learned potential PET-OMat"}, "values": {"largest_longitudinal_e_C_per_m2": 0.28, "largest_longitudinal_d_pC_per_N": 6.1, "largest_shear_d_pC_per_N": 11.2, "size_of_hydrostatic_d_pC_per_N": 0.0, "largest_longitudinal_g_mV_m_per_N": 35.7, "largest_thickness_coupling_k2_percent": 0.6, "largest_shear_thickness_coupling_k2_percent": 1.5, "largest_clamped_film_e31f_C_per_m2": 0.31, "largest_harvesting_figure_GPa": 0.56, "e_C_per_m2": {"e14": -0.24, "e36": -0.24}, "d_pC_per_N": {"d14": -10.3, "d36": -11.2}, "elastic_constants_GPa": {"C11": 97.4, "C12": 23.4, "C13": 24.4, "C33": 95.9, "C44": 23.0, "C66": 21.2}}, "ground_state": {"method": "r²SCAN+rVV10", "program": "dft", "energy_above_hull_meV_per_atom": 0, "magnetic_order": "none"}, "notes_on_the_results": {"notes": ["The longitudinal e is largest in size along (x, y, z) = (0.58, 0.58, 0.58), at −0.28 C/m². Of that, −0.18 comes from the electrons with the atoms held, and −0.10 from the atoms' shifts, to which the vibration at 100 cm⁻¹ (62% Te and 37% Sr, by kinetic energy) gives −0.10.", "A plate's most nearly longitudinal thickness vibration has a coupling k² of up to 0.6%, with the plate's normal along (x, y, z) = (0.58, 0.58, 0.57). Along it, the static permittivity with the cell held is 19.2, and the stiffness against stretching is 78 GPa. A shear thickness vibration's k² is up to 1.5%, with the normal along (x, y, z) = (0.71, 0.00, 0.70). Its motion is along (x, y, z) = (0.00, 1.00, 0.00), with an e of 0.24 C/m² in size and a stiffness at zero field of 22.1 GPa. The static permittivity along that normal is 19.1.", "In a film that its substrate holds in the plane, the transverse coefficient e₃₁,f, which is the charge on its faces for a stretch in the plane, is up to 0.31 C/m² in size, with the film's normal along (x, y, z) = (0.41, 0.41, 0.82). With that normal, e₃₁,f is +0.31 C/m² for a stretch along (x, y, z) = (0.71, −0.71, 0.00), against +0.09 for one across that. Of the +0.31, +0.19 comes from the electrons with the atoms held, and +0.12 from the atoms' shifts, to which the vibration at 100 cm⁻¹ (62% Te and 37% Sr, by kinetic energy) gives +0.26. The harvesting figure e₃₁,f²/ε is up to 0.56 GPa, with the normal along (x, y, z) = (0.40, 0.40, 0.82), where the film's relative permittivity is 19.1.", "In size, the largest longitudinal d is 6.1 pC/N, along (x, y, z) = (0.58, 0.58, 0.58). The largest voltage coefficient g of a plate with electrodes on its faces, which is d over the free crystal's permittivity, both along its normal, is 35.7 mV m/N, along (x, y, z) = (0.58, 0.58, 0.58). The largest shear coefficient of any cut is 11.2 pC/N in size, with the field along c, and the shear in the plane normal to the field. The crystal isn't polar, so an equal pressure on all sides gives no polarisation."]}, "run_times": {"this_property": ["r²SCAN+rVV10 finite-difference Γ-point phonons with their ground state (14 atoms, 32 k-points): 5.5 min on 4 vCPUs (Intel Xeon 6975P-C).", "r²SCAN DFPT permittivity and Born charges with their ground state (14 atoms, 32 k-points, further k-points of its own for the field's response): 77 s on 4 vCPUs (Intel Xeon 6975P-C).", "r²SCAN+rVV10 single point with Berry-phase polarisation, 5 runs (14 atoms, 4×4×4 k-mesh): 88 s to 4.0 min each on 4 vCPUs, summing to 12 min.", "Together these used 74 vCPU-minutes."]}}